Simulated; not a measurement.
{"material": "amorphous Sb₂₃Ge₇Se₄₆Te₂₄", "nominal_atomic_percent": {"Ge": 7.0, "Sb": 23.0, "Se": 46.0, "Te": 24.0}, "how_its_cells_were_made": "A learned potential (a NEP) cooled 6 melts of about 100 atoms (starting temperature 1200 K) at 0.7 K/ps, under 0.3 GPa, and another, PET-MAD, annealed them. VASP, in r²SCAN+rVV10 without spin, then relaxed each glass's atoms and volume at 0 K. The melts were cooled under a load, which was chosen to bring six trial glasses near their measured densities. So fast a quench leaves more disorder than a real glass has, and the composition may really crystallise or unmix.", "cell": "Number 2 of 6. One cell's values scatter about the glass's.", "atoms_in_the_cell": {"Ge": 7, "Sb": 24, "Se": 48, "Te": 25}, "structure": {"method": "A learned potential's quench, last relaxed in r²SCAN+rVV10 by our DFT code.", "cubic_cell_side_angstrom": 14.899, "positions_angstrom": {"Ge": [[10.74, 0.53, 10.03], [13.51, 7.45, 10.47], [10.94, 4.91, 14.5], [9.4, 8.46, 5.96], [12.98, 4.18, 2.58], [11.24, 12.28, 3.88], [14.01, 10.75, 3.8]], "Sb": [[10.09, 6.17, 2.94], [5.83, 9.23, 9.87], [1.9, 1.27, 5.48], [0.77, 12.86, 7.16], [5.85, 4.88, 3.4], [2.77, 0.08, 10.73], [1.89, 9.36, 10.79], [10.44, 0.88, 13.58], [5.29, 12.62, 12.65], [11.58, 4.26, 10.83], [3.93, 5.76, 6.72], [13.42, 1.0, 7.23], [1.33, 3.42, 2.61], [8.63, 14.13, 2.9], [2.81, 2.3, 13.83], [1.94, 9.86, 1.48], [5.07, 2.5, 8.39], [10.08, 9.13, 9.17], [4.13, 4.92, 11.54], [4.81, 7.36, 0.69], [6.76, 4.26, 14.43], [1.47, 8.57, 4.97], [14.86, 5.54, 6.56], [12.76, 9.49, 13.11]], "Se": [[1.29, 11.45, 4.43], [4.06, 4.77, 1.39], [14.28, 14.21, 9.01], [10.19, 8.65, 3.75], [12.9, 12.02, 2.15], [12.79, 4.28, 13.15], [9.15, 10.53, 7.06], [5.75, 3.0, 12.25], [9.1, 4.34, 13.12], [2.95, 14.34, 6.97], [3.27, 14.31, 13.24], [11.04, 7.07, 0.5], [1.59, 1.29, 1.05], [0.65, 2.54, 7.35], [2.34, 7.92, 14.76], [11.18, 14.36, 0.67], [9.11, 11.58, 3.09], [5.73, 4.97, 8.59], [11.4, 7.54, 11.54], [10.81, 7.26, 7.47], [14.21, 8.16, 6.51], [7.34, 6.28, 1.81], [1.66, 11.46, 12.36], [5.88, 6.45, 13.27], [12.36, 10.96, 5.53], [1.7, 5.83, 4.62], [2.97, 2.73, 10.01], [10.74, 14.09, 8.02], [13.67, 5.29, 9.54], [14.44, 14.31, 5.34], [10.98, 3.39, 1.48], [14.7, 4.92, 1.12], [10.71, 14.52, 4.45], [12.95, 11.11, 11.12], [8.87, 1.96, 10.26], [0.29, 7.71, 12.16], [0.65, 1.7, 12.28], [7.86, 0.85, 13.95], [4.06, 2.87, 5.99], [1.91, 5.81, 8.38], [2.16, 4.78, 13.28], [3.87, 8.52, 3.27], [14.52, 8.6, 2.89], [13.99, 2.34, 3.64], [12.41, 5.71, 4.23], [12.69, 1.93, 10.21], [5.67, 12.77, 8.86], [4.18, 8.59, 11.82]], "Te": [[7.93, 7.35, 9.99], [5.7, 10.08, 6.54], [8.57, 4.94, 5.37], [5.02, 10.79, 3.79], [7.68, 11.2, 10.96], [6.22, 10.07, 14.84], [13.63, 0.57, 0.8], [14.46, 14.48, 13.25], [10.54, 13.59, 11.81], [7.05, 2.42, 2.59], [4.17, 11.74, 0.95], [3.49, 8.6, 7.46], [4.95, 0.67, 2.69], [8.26, 14.28, 7.52], [7.26, 13.33, 14.6], [5.77, 14.67, 10.64], [13.7, 9.65, 9.01], [7.07, 7.28, 5.89], [10.5, 10.95, 14.26], [6.23, 13.95, 4.58], [8.68, 9.41, 12.93], [3.27, 11.9, 9.45], [9.27, 3.54, 8.22], [0.08, 11.19, 14.37], [8.03, 1.9, 6.29]]}}, "density": {"method": "The volume that VASP's r²SCAN+rVV10 gave after the learned potential's quench.", "known_error": "It was about 4% under the measured density in 32 chalcogenide glasses and films.", "g_per_cm3": 5.23}, "thermal_conductivity": {"method": "Calculated by the harmonic theory of Allen and Feldman, in r²SCAN+rVV10 without spin, by our plane-wave PAW DFT code. That relaxed the cell's atoms again at its volume, to 0.003 eV/Å, and found its force constants by perturbation theory, at 300 eV and Γ. They were interpolated to 4×4×4 wavevectors. The long-ranged forces of the Born charges are left out in this cell, where the filled and empty levels at that k-point, which may be a defect's, lie within 0.5 eV, and the levels there are smeared by 0.05 eV. A mode's diffusivity sums its couplings to the others by the heat flux, and we gave that sum's delta function a Gaussian's standard deviation of 0.3 meV, which is four spacings of the lower half of the modes. The modes have Bose–Einstein statistics, and the structure is frozen at every temperature. Anharmonicity, the long free paths of sound waves, any electrons' heat and a film's interfaces are left out.", "known_error": "It usually reads low, and it failed its check on changes. For about 35 chalcogenide glasses and films at room temperature, it gave a median of about 0.75 of the measured value, and 0.6 to 1.15 for eight in ten. Most bulk selenides read about 0.7, as did Ge₂Sb₂Te₅, the best-measured film, while one laboratory's films and two Te-rich glasses mostly read high. It followed the changes among bulk Ge–Ga–Se glasses, but among like tellurides it did worse than assuming none. Other temperatures are unchecked, and many such glasses soften or crystallise below 600 K.", "at_300_k_w_per_m_k": 0.147, "along_x_y_and_z_at_300_k_w_per_m_k": [0.151, 0.146, 0.144], "by_temperature_w_per_m_k": {"100 K": 0.136, "150 K": 0.142, "200 K": 0.145, "250 K": 0.146, "300 K": 0.147, "400 K": 0.147, "500 K": 0.148, "600 K": 0.148}}, "run_times": ["r²SCAN+rVV10 relaxation, perturbation theory and Allen–Feldman sums in our DFT code (104 atoms): 2,998 s on 16 vCPUs (AMD EPYC)."]}